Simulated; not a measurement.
{"formula": "MgRuSn", "space_group": "I4mm", "property": "Bader charges", "method": {"name": "r²SCAN, with Bader's analysis of the density", "program": "our DFT code", "known_error": "In our tests on over 100 crystals, our DFT code's and VASP's mean charges of an element differed by 0.01 e in the median, and by about 0.3 e at most, in perchlorates, where our DFT code's match a calculation with all the electrons."}, "notes": ["A Bader charge is not an oxidation state: in a salt it's usually smaller, and in an alloy it also counts how the atoms share the space.", "Our own script averages the atoms' charges, and gives any maximum of the density on a bond between two like atoms of a non-metal or metalloid to those atoms.", "Electrons between the atoms, as in an electride, count as an atom's unless the density has a maximum there.", "The values leave out spin–orbit coupling."], "structure": {"cell": {"a": 3.346, "c": 9.168}, "sites": [["Mg", "2a", 0, 0, 0], ["Ru", "2a", 0, 0, 0.3424], ["Sn", "2a", 0, 0, 0.6883]], "relaxed_in": "r²SCAN", "starting_structure": "a calculated one from the Open Quantum Materials Database"}, "values": {"mean_charges_e": {"Mg": 1.59, "Ru": -1.37, "Sn": -0.22}, "mean_basin_volumes_Å3": {"Mg": 5.5, "Ru": 23.8, "Sn": 22.1}}, "ground_state": {"method": "r²SCAN", "program": "our DFT code", "energy_above_hull_meV_per_atom": 18, "magnetic_order": "none"}, "notes_on_the_results": {"notes": ["The remaining notes are on the crystal's structure and ground state.", "The crystal lies 18 meV per atom above another structure of this formula, one from OQMD in space group P4/nmm.", "Spin–orbit coupling takes the ground state's density of states at the Fermi level from 0.09 to 0.07 per eV per atom."]}, "run_times": {"this_property": ["Our DFT code, r²SCAN single point with Bader charges (3 atoms, 4,000 k-points): 26 s on 4 vCPUs (Intel Xeon)."]}}